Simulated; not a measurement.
{"formula": "Ba2SeBr2", "space_group": "R-3m", "property": "relaxed structure and formation energy", "method": {"name": "r²SCAN+rVV10", "program": "dft", "known_error": "On layered crystals in our tests, it missed measured formation enthalpies by 0.08 eV per atom and volumes by 1.9% on average. Its competing phases and elements may have used any of our builds. Put on one zero, their energies agreed within 0.13 meV per atom in nine of ten, but about one magnetic run in fifty ended in another state."}, "notes": ["A learned potential took the relaxation's first steps, and DFT finished it. No distortion of lower symmetry was looked for, except any that an order of spins or orbitals brings, so the crystal may be unstable against one.", "The hull is built from a list of measured and predicted phases of these elements, in the same method. Most of those were relaxed by a learned potential and then loosely by DFT, which in a few left the potential's cell as it was.", "The formation energy is relative to bcc Ba, trigonal Se and solid Br₂.", "Our list of phases has no other structure of this formula, so none was compared.", "The gap in r²SCAN+rVV10 is typically 20 to 30% too narrow, by our tests."], "structure": {"cell": {"a": 4.791, "c": 29.468}, "sites": [["Ba", "6c", 0, 0, 0.3968], ["Se", "3a", 0, 0, 0], ["Br", "6c", 0, 0, 0.2157]], "relaxed_in": "r²SCAN+rVV10", "before_relaxation": {"source": "a calculated one from the Alexandria database", "space_group": "R-3m", "cell": {"a": 4.838, "c": 32.096}, "sites": [["Ba", "6c", 0, 0, 0.3928], ["Se", "3a", 0, 0, 0], ["Br", "6c", 0, 0, 0.2234]]}}, "values": {"formation_energy_eV_per_atom": -2.394, "energy_above_hull_meV_per_atom": 98, "cohesive_energy_eV_per_atom": 4.42, "band_gap_eV": 3.49, "gap_is_direct": false, "least_direct_gap_eV": 3.67, "density_g_per_cm3": 4.37, "volume_Å3_per_atom": 39.05, "magnetic_order": "none", "dimensions_of_bonding": 2, "is_polar": false, "nearest_neighbours_Å": {"Ba–Br": 3.19, "Ba–Se": 3.34}, "neighbours": {"Ba": "3 Br at 3.19 Å and 3 Se at 3.34 Å [BaBr₃Se₃ octahedron, angles 85 to 97°]", "Se": "6 Ba at 3.34 Å", "Br": "3 Ba at 3.19 Å"}, "lowest_mixture_of_other_formulas": [{"formula": "BaBr2", "space_group": "Pnma", "share_of_atoms": 0.6, "formation_energy_eV_per_atom": -2.556, "structure_is_from": "the Materials Project"}, {"formula": "BaSe", "space_group": "Fm-3m", "share_of_atoms": 0.4, "formation_energy_eV_per_atom": -2.395, "structure_is_from": "the Materials Project"}], "energy_above_that_mixture_meV_per_atom": 98}, "notes_on_the_results": {"notes": ["Through its 3 Se and 3 Br, Ba shares edges with 9 Ba, and corners with 3 Ba (Ba–Se–Ba 180°).", "The strongest bonds, judged by their lengths, form layers, and the shortest contact between those is Br–Br at 4.00 Å.", "No moments survive from a start with parallel spins.", "The band gap is indirect, from Γ to the zone-boundary point k = (0, 0.5, 1). The least direct gap lies at the zone-boundary point k = (0, 0.5, 1). Here k is in the reciprocal axes of the conventional cell."]}, "run_times": {"relaxation_and_ground_state": ["The learned potential PET-MAD, first guess at the structure, which DFT may not use (5 atoms): 8 s on 4 vCPUs (AMD EPYC).", "r²SCAN+rVV10 single point (5 atoms, 49 k-points, spin-polarised): 9 s on 4 vCPUs (Intel Xeon).", "r²SCAN+rVV10 relaxation, 2 runs (5 atoms): 10 s (50 k-points, 2 steps) and 12 s (49 k-points, 6 steps) on 4 vCPUs (Intel Xeon).", "r²SCAN+rVV10 relaxation (5 atoms, 242 k-points, 2 steps): 6 s on 16 vCPUs (Intel Xeon).", "r²SCAN+rVV10 single point with band energies, 2 runs (5 atoms, 50 k-points): 10 s (bands at 34 k-points) and 19 s (bands at 57 k-points) on 4 vCPUs (Intel Xeon).", "Together these used 6.1 vCPU-minutes."]}}